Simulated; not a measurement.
{"formula": "C6H4Br2S3", "space_group": "P2_1/c", "property": "band gap", "method": {"name": "HSE06, without phonons or spin–orbit coupling, but for the values that name the coupling", "program": "dft", "known_error": ""}, "notes": ["HSE06's band edges were sought on its k-mesh, at points where the ground state's bands lie at or near their edges, and where its own levels pointed to a narrower gap. So a place that symmetry doesn't fix is usually taken from those bands, and is only rough.", "Coordinates of k are in the reciprocal axes of the conventional cell."], "structure": {"cell": {"a": 13.021, "b": 5.078, "c": 16.497, "beta": 123.68}, "sites": [["C", "4e", 0.0186, 0.2493, 0.1378], ["C", "4e", 0.0991, 0.2431, 0.0982], ["C", "4e", 0.2174, 0.0635, 0.31], ["C", "4e", 0.256, 0.5766, 0.7557], ["C", "4e", 0.2856, 0.5104, 0.9063], ["C", "4e", 0.35, 0.7496, 0.8139], ["H", "4e", 0.0362, 0.5698, 0.3797], ["H", "4e", 0.0444, 0.5829, 0.8929], ["H", "4e", 0.0412, 0.2635, 0.5185], ["H", "4e", 0.1572, 0.0819, 0.6203], ["S", "4e", 0.1052, 0.1904, 0.7675], ["S", "4e", 0.194, 0.5496, 0.6309], ["S", "4e", 0.393, 0.7515, 0.4326], ["Br", "4e", 0.2808, 0.1488, 0.5065], ["Br", "4e", 0.4253, 0.5153, 0.2749]], "relaxed_in": "r²SCAN+rVV10", "starting_structure": "a measured one from the Crystallography Open Database"}, "values": {"band_gap_eV": 3.82, "gap_type": "indirect", "valence_top_at": "near k = (0.42, 0.47, 0.08)", "conduction_bottom_at": "near k = (0.04, 0, −0.43)", "least_direct_gap_eV": 3.87, "least_direct_gap_at": "near k = (0.02, 0.01, 0.26)", "band_gap_with_spin_orbit_eV": 3.82}, "ground_state": {"method": "r²SCAN+rVV10", "program": "dft", "energy_above_hull_meV_per_atom": 226, "band_gap_eV": 3.06, "magnetic_order": "none"}, "notes_on_the_results": {"notes": ["Spin–orbit coupling doesn't change the gap in r²SCAN on this structure, and so is taken not to change HSE06's."]}, "run_times": {"this_property": ["HSE06 single point with band energies (60 atoms, 8 k-points, bands at 10 k-points): 52 s on 32 vCPUs (Intel Xeon).", "r²SCAN single point, 2 runs (60 atoms): 14 s (12 k-points) and 26 s (48 k-points) on 16 vCPUs (Intel Xeon).", "r²SCAN single point with band energies, 5 runs (60 atoms, 12 k-points): from 8 s (bands at 10 k-points) to 74 s (bands at 49 k-points) on 16 vCPUs, summing to 2.7 min.", "r²SCAN+SOC single point with band energies (60 atoms, 12 k-points, with a search for the band edges over many further k-points): 25 s on 16 vCPUs (AMD EPYC).", "Together these used 88 vCPU-minutes.", "Of these, the runs added for a study of the band edges with spin–orbit coupling (methods run: r²SCAN, r²SCAN+SOC) used 60 vCPU-minutes.", "A calculation may also rest on runs that weren't added for it."]}}